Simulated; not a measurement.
{"formula": "SrGeV2O8", "space_group": "P-3", "property": "band gap under pressure", "method": {"name": "r²SCAN, from cells of slightly less and more volume with the shape and atoms relaxed, at 0 K", "program": "dft", "known_error": "In our tests of r²SCAN on nine mostly stiff crystals without moments, the gap's dE/d ln V was on average 1.0 eV from the measured one and its dE/dP 7 meV per GPa, though a soft crystal's error per GPa can be many times that."}, "notes": ["The remaining notes are on the crystal's structure and ground state.", "In our tests on thirteen oxides of pentavalent V, the gap in r²SCAN was from 13% narrower than the measured one to 30% wider, and more often wider."], "caution": "Some of these results are doubtful; see the notes after them.", "values": {"gap_slope_with_pressure_meV_per_GPa": -24.4, "gap_slope_with_log_volume_eV": 0.78, "least_direct_gap_slope_with_log_volume_eV": -1.92, "hydrostatic_bulk_modulus_GPa": 32.2}, "structure": {"cell": {"a": 5.257, "c": 6.795}, "sites": [["Sr", "1a", 0, 0, 0], ["Ge", "1b", 0, 0, 0.5], ["V", "2d", "1/3", "2/3", 0.2613], ["O", "2d", "1/3", "2/3", 0.0199], ["O", "6g", 0.0802, 0.3123, 0.3315]], "relaxed_in": "r²SCAN", "starting_structure": "a calculated one from the Alexandria database"}, "ground_state": {"method": "r²SCAN", "program": "dft", "energy_above_hull_meV_per_atom": 27, "band_gap_eV": 3.62, "magnetic_order": "none"}, "notes_on_the_results": {"notes": ["With 2% less and more volume (steps of 0.02 in ln V), and the shape and atoms relaxed, the pressure changes by +0.67 and −0.61 GPa, which is a bulk modulus of 32.2 GPa. Each 1% of volume changes a by 0.54% and c by −0.07%.", "The r²SCAN gap changes by −13 meV when squeezed and by +19 meV when stretched, so dE/d ln V is 0.78 eV and dE/dP is −24.4 meV per GPa.", "The least direct gap changes by +37 meV when squeezed and by −40 meV when stretched, so its dE/d ln V is −1.92 eV and its dE/dP is 59.7 meV per GPa.", "A slope of under 1 eV in the volume is within the method's error, so even its sign is unsure.", "The remaining notes are on the crystal's structure and ground state.", "The crystal lies 27 meV per atom above another structure of this formula, one built by analogy with a form of SrGeP₂O₈, in space group C2/c."]}, "run_times": {"this_property": ["r²SCAN relaxation in a fixed cell, 7 runs (12 atoms, 294 k-points): from 5 s (1 step) to 14 s (7 steps) on 16 vCPUs (AMD EPYC), summing to 63 s.", "r²SCAN single point with band energies, 3 runs (12 atoms, 72 k-points): from 9 s (bands at 51 k-points) to 23 s (bands at 50 k-points) on 4 vCPUs, summing to 55 s.", "Together these used 20 vCPU-minutes."]}}